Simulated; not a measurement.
{"formula": "AgTaO3", "space_group": "R3c", "property": "electric field gradients and quadrupole couplings", "method": {"name": "r²SCAN", "program": "dft", "known_error": "In our tests on 74 crystals, 83 quadrupole couplings of various elements lay typically 10% from the measured ones, and within 25% four times in five, though small ones can be far off."}, "notes": ["The gradients are for atoms at rest. Vzz is the tensor's principal value of largest size. A coupling is the size of eQVzz/h, for the isotope's tabulated quadrupole moment Q (Stone, IAEA, INDC(NDS)-0833, 2021).", "Spin–orbit coupling is left out, which can move the gradients at and beside Ta. In our tests it moved some heavy elements' by next to nothing, and Bi's in Bi₂Se₃ by over half.", "The remaining notes are on the crystal's structure and ground state.", "The crystal's structure is within 0.1 Å of space group R-3c.", "r²SCAN puts Cu's and Ag's filled d levels too high, so such a compound's gap is typically 0.8 to 1.5 eV too narrow, and can close."], "caution": "Some of these results are doubtful; see the notes after them.", "structure": {"cell": {"a": 5.522, "c": 13.766}, "sites": [["Ag", "6a", 0, 0, 0], ["Ta", "6a", 0, 0, 0.2511], ["O", "18b", -0.0006, 0.4417, 0.4982]], "relaxed_in": "r²SCAN", "starting_structure": "a measured one from the Crystallography Open Database"}, "values": {"sites": {"Ag": {"Vzz_1e21_V_per_m2": 3.78, "asymmetry": 0.0}, "Ta": {"Vzz_1e21_V_per_m2": -0.161, "asymmetry": 0.0, "isotope": "181Ta", "quadrupole_coupling_size_MHz": 12.3, "highest_NQR_line_MHz": 2.64}, "O": {"Vzz_1e21_V_per_m2": -1.28, "asymmetry": 0.87, "Vzz_axis": "at 88° to its shortest bond (to Ta)", "isotope": "17O", "quadrupole_coupling_size_MHz": 0.79, "highest_NQR_line_MHz": 0.213}}}, "ground_state": {"method": "r²SCAN", "program": "dft", "energy_above_hull_meV_per_atom": 0, "magnetic_order": "none"}, "notes_on_the_results": {"notes": ["By Löwdin's projections, O's p orbital along the axis of Vzz holds 1.69 electrons, and the two across it 1.66 each on average. These counts move charge from anions to cations, so they compare only between sites with like neighbours, and to about 0.03 electron. In our tests an imbalance of under 0.2 electron followed the gradient poorly.", "Where the asymmetry is near 1, Vzz's sign and axis say little."]}, "run_times": {"this_property": ["r²SCAN single point with electric field gradients (10 atoms, 7×7×7 k-mesh): 11 s on 4 vCPUs (AMD EPYC).", "r²SCAN single point (10 atoms, 7×7×7 k-mesh): 16 s on 4 vCPUs (AMD EPYC).", "Together these used 1.8 vCPU-minutes."]}}